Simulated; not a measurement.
{"series": "On α-AlF₃(01-12) with one added AlF₃ unit, one Al atom takes one hfac after another", "what_changes": "their number", "about": "These values are gathered from the members' own records, and the series may have further members that aren't given here. A pair of members is compared in the methods that have both. The methods disagree on it if two put it in opposite orders, each by more than any stated margin, and it's otherwise too close to tell if one is within that margin. Signs are counted likewise. A percentage is null where the mean size is within the margin. Agreement between methods doesn't show that they're right.", "quantities": [{"quantity": "the energy to take up the last ligand from its acid, in eV", "methods_and_checks": ["A model of a step in thermal atomic layer etching. Materials and reagents are varied systematically, so this pair needn't be a known or workable etch. Each value is the energy of its equation's right side less the left, so a large positive one is a very unfavourable step. What isn't in square brackets is a gas. Each gas is the one written molecule, though some would condense or form dimers, as those of Al and Ga do strongly. Plane-wave PAW DFT, with no zero-point terms. Learned potentials proposed the structures, r²SCAN+rVV10 converged them, and any other method is a single point on those. RPBE has no dispersion term, so can put a state that dispersion binds, as it does a large adsorbed molecule, far too high. This sort missed our check against the temperatures at which chlorosilanes and TiCl₄ begin to etch fluoride powders, which tests only an order. Over 17 cases, the energy of an atom's whole removal from one flat face in r²SCAN+rVV10 put 28 of 38 like pairs (74%) in the measured order, where the mark was 75% and chance gives 50%. Those cases rest on seven slabs, and no other ligand or sort of surface was tested. With two or more ligands on the atom, one search alone can miss a far lower form. "], "members": [{"member": "1", "note": "[surface] + Hhfac → [Al with 1 hfac] + HF. hfac is hexafluoroacetylacetonate. By a learned potential, the surface with 1 hfac on its Al atom and 1 F fewer is metastable by about 0.3 eV.", "r²SCAN+rVV10": -0.66, "HSE06-D3(BJ)": -0.37, "rev-vdW-DF2": -0.42, "RPBE": 0.69, "ωB97M-V": -0.64}, {"member": "2", "note": "[Al with 1 hfac] + Hhfac → [Al with 2 hfac] + HF. hfac is hexafluoroacetylacetonate. By a learned potential, the surface with 1 hfac on its Al atom and 1 F fewer is metastable by about 0.3 eV. Its own record lists a doubt.", "r²SCAN+rVV10": -0.9, "HSE06-D3(BJ)": -0.63, "rev-vdW-DF2": -0.57, "RPBE": 0.49, "ωB97M-V": -0.9}, {"member": "3", "note": "[Al with 2 hfac] + Hhfac → [Al with 3 hfac] + HF. hfac is hexafluoroacetylacetonate. Its own record lists a doubt.", "r²SCAN+rVV10": -0.4, "HSE06-D3(BJ)": 0.0, "rev-vdW-DF2": -0.02, "ωB97M-V": -0.31}]}, {"quantity": "the energy for the atom to leave with its ligands, in eV", "methods_and_checks": ["A model of a step in thermal atomic layer etching. Materials and reagents are varied systematically, so this pair needn't be a known or workable etch. Each value is the energy of its equation's right side less the left, so a large positive one is a very unfavourable step. What isn't in square brackets is a gas. Each gas is the one written molecule, though some would condense or form dimers, as those of Al and Ga do strongly. Plane-wave PAW DFT, with no zero-point terms. Learned potentials proposed the structures, r²SCAN+rVV10 converged them, and any other method is a single point on those. RPBE has no dispersion term, so can put a state that dispersion binds, as it does a large adsorbed molecule, far too high. This sort missed our check against the temperatures at which chlorosilanes and TiCl₄ begin to etch fluoride powders, which tests only an order. Over 17 cases, the energy of an atom's whole removal from one flat face in r²SCAN+rVV10 put 28 of 38 like pairs (74%) in the measured order, where the mark was 75% and chance gives 50%. Those cases rest on seven slabs, and no other ligand or sort of surface was tested. With two or more ligands on the atom, one search alone can miss a far lower form. "], "members": [{"member": "1", "note": "[Al with 1 hfac] → [vacancy] + AlF₂(hfac). By a learned potential, the surface with 1 hfac on its Al atom and 1 F fewer is metastable by about 0.3 eV.", "r²SCAN+rVV10": 3.22, "HSE06-D3(BJ)": 2.63, "rev-vdW-DF2": 2.46, "RPBE": 0.47, "ωB97M-V": 3.03}, {"member": "2", "note": "[Al with 2 hfac] → [vacancy] + AlF(hfac)₂. Its own record lists a doubt.", "r²SCAN+rVV10": 4.01, "HSE06-D3(BJ)": 3.16, "rev-vdW-DF2": 3.01, "RPBE": 0.17, "ωB97M-V": 3.78}, {"member": "3", "note": "[Al with 3 hfac] → [vacancy] + Al(hfac)₃. Its own record lists a doubt.", "r²SCAN+rVV10": 3.92, "HSE06-D3(BJ)": 2.73, "rev-vdW-DF2": 2.64, "ωB97M-V": 3.58}]}, {"quantity": "the energy of the whole removal from this site, in eV", "methods_and_checks": ["A model of a step in thermal atomic layer etching. Materials and reagents are varied systematically, so this pair needn't be a known or workable etch. Each value is the energy of its equation's right side less the left, so a large positive one is a very unfavourable step. What isn't in square brackets is a gas. Each gas is the one written molecule, though some would condense or form dimers, as those of Al and Ga do strongly. Plane-wave PAW DFT, with no zero-point terms. Learned potentials proposed the structures, r²SCAN+rVV10 converged them, and any other method is a single point on those. RPBE has no dispersion term, so can put a state that dispersion binds, as it does a large adsorbed molecule, far too high. This sort missed our check against the temperatures at which chlorosilanes and TiCl₄ begin to etch fluoride powders, which tests only an order. Over 17 cases, the energy of an atom's whole removal from one flat face in r²SCAN+rVV10 put 28 of 38 like pairs (74%) in the measured order, where the mark was 75% and chance gives 50%. Those cases rest on seven slabs, and no other ligand or sort of surface was tested. With two or more ligands on the atom, one search alone can miss a far lower form. "], "members": [{"member": "1", "note": "[surface] + Hhfac → [vacancy] + AlF₂(hfac) + HF.", "r²SCAN+rVV10": 2.56, "HSE06-D3(BJ)": 2.26, "rev-vdW-DF2": 2.05, "RPBE": 1.16, "ωB97M-V": 2.39}, {"member": "2", "note": "[surface] + 2 Hhfac → [vacancy] + AlF(hfac)₂ + 2 HF. Its own record lists a doubt.", "r²SCAN+rVV10": 2.44, "HSE06-D3(BJ)": 2.15, "rev-vdW-DF2": 2.02, "RPBE": 1.35, "ωB97M-V": 2.24}, {"member": "3", "note": "[surface] + 3 Hhfac → [vacancy] + Al(hfac)₃ + 3 HF. Its own record lists a doubt.", "r²SCAN+rVV10": 1.96, "HSE06-D3(BJ)": 1.73, "rev-vdW-DF2": 1.63, "RPBE": 1.36, "ωB97M-V": 1.73}], "agreement": {"margin": 0.03, "all methods but RPBE": {"on_each_member's_sign": {"agree": 3, "disagree": 0}, "on_each_pair's_order": {"agree": 2, "disagree": 0, "too_close_to_tell": 1}}, "all methods": {"on_each_member's_sign": {"agree": 3, "disagree": 0}, "on_each_pair's_order": {"agree": 0, "disagree": 2, "too_close_to_tell": 1}}, "HSE06-D3(BJ) against r²SCAN+rVV10": {"on_each_member's_sign": {"agree": 3, "disagree": 0}, "on_each_pair's_order": {"agree": 3, "disagree": 0}, "mean_difference": -0.273, "mean_absolute_difference_as_percent_of_the_mean_size": 11.8, "mean_absolute_difference_in_changes_between_members_as_percent_of_their_mean_size": 11.7}, "rev-vdW-DF2 against r²SCAN+rVV10": {"on_each_member's_sign": {"agree": 3, "disagree": 0}, "on_each_pair's_order": {"agree": 2, "disagree": 0, "too_close_to_tell": 1}, "mean_difference": -0.42, "mean_absolute_difference_as_percent_of_the_mean_size": 18.1, "mean_absolute_difference_in_changes_between_members_as_percent_of_their_mean_size": 30.0}, "ωB97M-V against r²SCAN+rVV10": {"on_each_member's_sign": {"agree": 3, "disagree": 0}, "on_each_pair's_order": {"agree": 3, "disagree": 0}, "mean_difference": -0.2, "mean_absolute_difference_as_percent_of_the_mean_size": 8.6, "mean_absolute_difference_in_changes_between_members_as_percent_of_their_mean_size": 10.0}, "RPBE against r²SCAN+rVV10": {"on_each_member's_sign": {"agree": 3, "disagree": 0}, "on_each_pair's_order": {"agree": 0, "disagree": 2, "too_close_to_tell": 1}, "mean_difference": -1.03, "mean_absolute_difference_as_percent_of_the_mean_size": 44.4, "mean_absolute_difference_in_changes_between_members_as_percent_of_their_mean_size": 133.3}}}, {"quantity": "the energy of the whole removal from the bulk crystal, in eV", "methods_and_checks": ["A model of a step in thermal atomic layer etching. Materials and reagents are varied systematically, so this pair needn't be a known or workable etch. Each value is the energy of its equation's right side less the left, so a large positive one is a very unfavourable step. What isn't in square brackets is a gas. Each gas is the one written molecule, though some would condense or form dimers, as those of Al and Ga do strongly. Plane-wave PAW DFT, with no zero-point terms. Learned potentials proposed the structures, r²SCAN+rVV10 converged them, and any other method is a single point on those. RPBE has no dispersion term, so can put a state that dispersion binds, as it does a large adsorbed molecule, far too high. This sort missed our check against the temperatures at which chlorosilanes and TiCl₄ begin to etch fluoride powders, which tests only an order. Over 17 cases, the energy of an atom's whole removal from one flat face in r²SCAN+rVV10 put 28 of 38 like pairs (74%) in the measured order, where the mark was 75% and chance gives 50%. Those cases rest on seven slabs, and no other ligand or sort of surface was tested. With two or more ligands on the atom, one search alone can miss a far lower form. "], "members": [{"member": "1", "note": "[Al's share of the crystal] + Hhfac → AlF₂(hfac) + HF.", "r²SCAN+rVV10": 2.48, "HSE06-D3(BJ)": 2.2, "rev-vdW-DF2": 2.03, "RPBE": 1.16, "ωB97M-V": 2.32}, {"member": "2", "note": "[Al's share of the crystal] + 2 Hhfac → AlF(hfac)₂ + 2 HF. Its own record lists a doubt.", "r²SCAN+rVV10": 2.36, "HSE06-D3(BJ)": 2.1, "rev-vdW-DF2": 2.0, "RPBE": 1.35, "ωB97M-V": 2.17}, {"member": "3", "note": "[Al's share of the crystal] + 3 Hhfac → Al(hfac)₃ + 3 HF. Its own record lists a doubt.", "r²SCAN+rVV10": 1.88, "HSE06-D3(BJ)": 1.67, "rev-vdW-DF2": 1.61, "RPBE": 1.35, "ωB97M-V": 1.67}], "agreement": {"margin": 0.03, "all methods but RPBE": {"on_each_member's_sign": {"agree": 3, "disagree": 0}, "on_each_pair's_order": {"agree": 2, "disagree": 0, "too_close_to_tell": 1}}, "all methods": {"on_each_member's_sign": {"agree": 3, "disagree": 0}, "on_each_pair's_order": {"agree": 0, "disagree": 2, "too_close_to_tell": 1}}, "HSE06-D3(BJ) against r²SCAN+rVV10": {"on_each_member's_sign": {"agree": 3, "disagree": 0}, "on_each_pair's_order": {"agree": 3, "disagree": 0}, "mean_difference": -0.25, "mean_absolute_difference_as_percent_of_the_mean_size": 11.2, "mean_absolute_difference_in_changes_between_members_as_percent_of_their_mean_size": 11.7}, "rev-vdW-DF2 against r²SCAN+rVV10": {"on_each_member's_sign": {"agree": 3, "disagree": 0}, "on_each_pair's_order": {"agree": 2, "disagree": 0, "too_close_to_tell": 1}, "mean_difference": -0.36, "mean_absolute_difference_as_percent_of_the_mean_size": 16.1, "mean_absolute_difference_in_changes_between_members_as_percent_of_their_mean_size": 30.0}, "ωB97M-V against r²SCAN+rVV10": {"on_each_member's_sign": {"agree": 3, "disagree": 0}, "on_each_pair's_order": {"agree": 3, "disagree": 0}, "mean_difference": -0.187, "mean_absolute_difference_as_percent_of_the_mean_size": 8.3, "mean_absolute_difference_in_changes_between_members_as_percent_of_their_mean_size": 8.3}, "RPBE against r²SCAN+rVV10": {"on_each_member's_sign": {"agree": 3, "disagree": 0}, "on_each_pair's_order": {"agree": 0, "disagree": 2, "too_close_to_tell": 1}, "mean_difference": -0.953, "mean_absolute_difference_as_percent_of_the_mean_size": 42.6, "mean_absolute_difference_in_changes_between_members_as_percent_of_their_mean_size": 131.7}}}]}